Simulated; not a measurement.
{"property": "core-level binding energies and their shifts (XPS)", "surface": "amorphous SiO₂ with 4.1 OH per nm²", "species": "SiMe2(NMe2)2 (bis(dimethylamino)dimethylsilane), adsorbed whole. No atom of it is within bonding distance of the surface. It accepts 2 hydrogen bonds.", "structure_from": "r²SCAN+rVV10 in our DFT code relaxed it, after a search with a learned potential. It's the lowest structure found in which the adsorbate stays whole, and its reactions, which may lead lower, weren't searched for. In that functional it lies at -1.30 eV from the clean slab and the free adsorbate.", "series": ["Core levels after adsorption of SiMe2(NMe2)2 on hydroxylated amorphous oxides, changing the oxide", "Core levels after adsorption of SiMe2(NMe2)2 on hydroxylated SiO₂, changing its form and face", "Core levels after adsorption of SiMe2(NMe2)2 on the metals, nitrides and oxides that meet in selective deposition, changing the surface", "Core levels after adsorption of SiMe2(NMe2)2 on amorphous SiO₂, changing how the surface is ended"], "slab": "The slab was cut from a glass that the learned potential PET-MAD-S 1.6 quenched from the melt, and that r²SCAN+rVV10 relaxed to zero stress. Its lower part is held, and the cut bonds there are capped with H or OH. That potential chose which silanols to condense, and annealed the top, and r²SCAN+rVV10 then chose among several forms. Here its cell has 60 O, 30 Si, 30 H, 6 C and 2 N in all, on 1.45 nm², which makes 0.69 of the added species per nm². This is one patch of 1.5 nm² of one glass, whose sites differ from each other and from other patches'. It has strained small rings, and hollows about 5 Å deep. The clean face is metastable, as a rearranged form of a slab of 101 atoms lies about 1.6 eV lower in r²SCAN+rVV10.", "definition": "A binding energy is the energy that takes one electron out of that atom's core shell, with the other electrons relaxed and the nuclei held, as in the main line of an X-ray photoelectron spectrum (XPS). It counts from the clean face's vacuum level, with the substrate's own lines held where they are on the clean face, as spectra are aligned in practice. A measured spectrum counts from the sample's Fermi level, and so lies several eV lower, so it's the distances between the lines here, the substrate's included, that compare with one. A shift is this line less the other, so that a positive one is a higher binding energy. Its initial-state part is the change in the depth of the shell's Kohn–Sham level without a hole, and its final-state part is the rest, which is negative where the hole is better screened. Satellites, multiplets and vibrations are left out.", "method": "Plane-wave PAW DFT in VASP 6.6.1, in r²SCAN, HSE06 and PBEsol, all on that one structure, with a cutoff of 450 eV, real-space projectors, Gaussian smearing of 0.05 eV, the Γ point, and the Coulomb kernel cut off across the vacuum. The PAW files are O, Si_GW, H, C and N_GW. Each energy is the difference of two self-consistent total energies, with and without the hole (ΔSCF). The hole is spherical and has no spin, and the rest of the core is frozen. The runs have no spin. The electron leaves the slab. Our own classical correction turns the thin slab, with a hole in every cell, into a thick solid with one hole. It treats the hole as a charge in a layered dielectric (after Komsa and Pasquarello, Phys. Rev. Lett. 110, 095505, 2013), whose permittivity is the slab's own answer to a field in r²SCAN. With a hole the bands' fillings are held, with few or no empty bands, so VASP's warnings of too few bands and of their order are expected. The energy is minimised until a step gains under 3 meV, or for at most 16 steps (twice, if those still gain over 30), in PBEsol from the ground state's orbitals, and then in each other functional from the last one's. That aims at the state which grows out of the ground state, though where the hole pulls an empty level down, electrons can drift into it. Charges are Bader's, from critic2, and count the hole's own. They're only a rough guide to a shift, since a hole makes its atom's basin swell, and the border between two atoms of one element moves easily. So a species' gain of Bader electrons overstates what the hole draws from the slab, most of all where its atom is bonded to the surface. A bond here is a distance within about 0.4 Å of the sum of two covalent radii.", "scale": "The calculation gives only differences, so each functional is made to match one measured line of each element, which no shift depends on: Si 2p3/2 at 107.1 eV in SiH4 gas (our estimate from the 107.3 eV that Ozaki et al., 2016 give for Si 2p, which we take for the doublet's centre); N 1s at 405.52 eV in NH3 gas (as given by Jana and Herbert, 2023); C 1s at 290.84 eV in CH4 gas (as given by Wang and Chong, 2025); O 1s at 539.9 eV in H2O gas (as given by Ozaki et al., 2016).", "known_errors": "Our lab check was on OH, water and small molecules on oxides, half of them on TiO₂. r²SCAN missed 14 measured shifts between two lines of one element in one sample by 0.30 eV on average, or 11% of their mean size (HSE06 by 0.31 eV and PBEsol by 0.29 eV), and by 1.1 at most, and had the right sign in 14 of the 14 of 0.2 eV or more. It missed 4 distances between lines of unlike elements by 0.34 eV on average, or 0.16% (HSE06 by 0.26 eV and PBEsol by 0.53 eV), and by 0.5 at most. That met our own marks. It had no case like this one, with such a species on this sort of substrate, so these values' errors may be larger. On the molecules by which we chose the PAW files, r²SCAN's shifts differed on average from those of all-electron PySCF, whose whole core relaxes, by 0.18 eV for Si (7%; 6 molecules; 0.11 eV in the final-state part alone), 0.04 eV for N (1%; 8 molecules; 0.02 eV in the final-state part alone), 0.05 eV for C (1%; 10 molecules; 0.03 eV in the final-state part alone) and 0.03 eV for O (2%; 8 molecules; 0.05 eV in the final-state part alone). In tests on a few insulators and semiconductors, a line moved by 0.03 eV on average and 0.16 at most with the holes twice as far apart, at the same coverage (21 holes, in PBEsol); by 0.03 eV on average and 0.10 at most with a thicker slab (9 holes, in PBEsol); by 0.01 eV on average and 0.08 at most with a finer k-mesh (15 holes, in PBEsol); by 0.03 eV on average and 0.13 at most with a cutoff of 600 eV and exact projectors (9 holes, in r²SCAN). Between our thin slabs of one compound, the distance of the substrate's own lines from each other varies by up to about 0.4 eV (0.7 in SrTiO₃). No shift of a surface species from a free molecule was checked against measurements, and such a one also has the error of the face's vacuum level. The lines are for this coverage, and include the field of the species in the other cells. In three PBEsol tests outside metals, a quarter of the coverage moved a line by 0.14 to 0.37 eV, or 14 to 27% of the species' change to the vacuum level. A line also depends on its structure: bonds 0.02 Å shorter moved one molecule's Hf 4f by 0.22 eV.", "substrate": {"about": "Its own lines are of a hole on one atom near the clean slab's middle, which is only 5 Å under its outermost atoms, moved by their initial-state shifts to the mean of that element's atoms there.", "binding_energy_eV": {"Si 2p3/2": {"r²SCAN": 108.86, "HSE06": 108.91, "PBEsol": 108.59}, "O 1s": {"r²SCAN": 538.2, "HSE06": 538.17, "PBEsol": 538.16}}, "standard_deviation_of_those_atoms'_levels_in_r²SCAN_eV": {"Si": 0.18, "O": 0.16}, "electronic_permittivity_in_the_slab's_middle_in_r²SCAN": 2.3, "change_of_the_vacuum_level_from_the_clean_face's_in_r²SCAN_eV": -0.82}, "lines": [{"line": "Si 2p3/2", "atom": "Si1", "which_is": "Si in SiMe2(NMe2)2 (which has no bond to the surface), bonded to 2 N and 2 C", "atoms_like_it_with_itself": 1, "bond_lengths_ang": {"N": [1.76, 1.77], "C": [1.86, 1.86]}, "height_over_the_clean_face's_outermost_heavy_atom_ang": 2.1, "binding_energy_eV": {"r²SCAN": 106.87, "HSE06": 106.91, "PBEsol": 106.81}, "shifts": [{"from": "the substrate's own line", "eV": {"r²SCAN": -1.99, "HSE06": -2.0, "PBEsol": -1.77}, "initial-state_part_in_r²SCAN_eV": -1.63, "final-state_part_in_r²SCAN_eV": -0.36}, {"from": "free SiMe2(NMe2)2's Si bonded to 2 N and 2 C", "eV": {"r²SCAN": 0.93, "HSE06": 0.94, "PBEsol": 0.91}, "initial-state_part_in_r²SCAN_eV": 1.52, "final-state_part_in_r²SCAN_eV": -0.59}], "in_r²SCAN": {"bader_charge_without_and_with_the_hole_e": [2.92, 2.41], "species'_gain_of_bader_electrons_with_the_hole": 0.08, "correction_for_the_hole's_images_already_included_eV": 2.57}}, {"line": "N 1s", "atom": "N2", "which_is": "N in SiMe2(NMe2)2 (which has no bond to the surface), bonded to 2 C and Si", "atoms_like_it_with_itself": 2, "bond_lengths_ang": {"C": [1.47, 1.47], "Si": [1.76]}, "hydrogen_bonds": ["accepted from O, 1.72 Å from the H"], "height_over_the_clean_face's_outermost_heavy_atom_ang": 1.8, "binding_energy_eV": {"r²SCAN": 404.67, "HSE06": 404.72, "PBEsol": 404.81}, "shifts": [{"from": "free SiMe2(NMe2)2's N bonded to 2 C and Si", "eV": {"r²SCAN": 1.02, "HSE06": 1.04, "PBEsol": 0.99}, "initial-state_part_in_r²SCAN_eV": 1.68, "final-state_part_in_r²SCAN_eV": -0.66}], "in_r²SCAN": {"bader_charge_without_and_with_the_hole_e": [-1.51, -1.32], "species'_gain_of_bader_electrons_with_the_hole": 0.1, "range_of_the_like_atoms'_initial-state_shifts_from_this_one_eV": [0.0, 0.14], "correction_for_the_hole's_images_already_included_eV": 2.56}}, {"line": "C 1s", "atom": "C3", "which_is": "C in SiMe2(NMe2)2 (which has no bond to the surface), bonded to 3 H and N", "atoms_like_it_with_itself": 4, "bond_lengths_ang": {"H": [1.09, 1.09, 1.1], "N": [1.47]}, "height_over_the_clean_face's_outermost_heavy_atom_ang": 1.9, "binding_energy_eV": {"r²SCAN": 291.42, "HSE06": 291.44, "PBEsol": 291.36}, "shifts": [{"from": "free SiMe2(NMe2)2's C bonded to 3 H and N", "eV": {"r²SCAN": 0.38, "HSE06": 0.4, "PBEsol": 0.34}, "initial-state_part_in_r²SCAN_eV": 1.05, "final-state_part_in_r²SCAN_eV": -0.67}], "in_r²SCAN": {"bader_charge_without_and_with_the_hole_e": [0.33, -0.78], "species'_gain_of_bader_electrons_with_the_hole": 0.07, "range_of_the_like_atoms'_initial-state_shifts_from_this_one_eV": [-0.14, 0.15], "correction_for_the_hole's_images_already_included_eV": 2.56}}, {"line": "C 1s", "atom": "C4", "which_is": "C in SiMe2(NMe2)2 (which has no bond to the surface), bonded to 3 H and Si", "atoms_like_it_with_itself": 2, "bond_lengths_ang": {"H": [1.09, 1.09, 1.09], "Si": [1.86]}, "height_over_the_clean_face's_outermost_heavy_atom_ang": 2.4, "binding_energy_eV": {"r²SCAN": 290.31, "HSE06": 290.33, "PBEsol": 290.33}, "shifts": [{"from": "free SiMe2(NMe2)2's C bonded to 3 H and Si", "eV": {"r²SCAN": 0.73, "HSE06": 0.73, "PBEsol": 0.69}, "initial-state_part_in_r²SCAN_eV": 1.19, "final-state_part_in_r²SCAN_eV": -0.46}], "in_r²SCAN": {"bader_charge_without_and_with_the_hole_e": [-0.74, -1.38], "species'_gain_of_bader_electrons_with_the_hole": 0.05, "range_of_the_like_atoms'_initial-state_shifts_from_this_one_eV": [0.0, 0.09], "correction_for_the_hole's_images_already_included_eV": 2.61}}], "agreement_of_the_functionals": {"shifts_whose_sign_they_agree_on": 5, "shifts_whose_sign_they_disagree_on": 0, "their_mean_span": "0.08 eV, or 8% of the shifts' mean size"}, "clean_face's_top_atoms'_binding_energies_in_r²SCAN_eV": ["Si bonded to 4 O, 1.7 Å deep: 108.88"], "structure": {"about": "In Å, with z along the outward normal. The atoms with lines are numbered, and the rest of the species and the slab's nearest atoms follow.", "cell_ang": [[12.048, 0.0, 0.0], [-0.184, 12.041, 0.0], [0.0, 0.0, 25.0]], "atoms": ["Si1 0.00 0.00 0.00", "N2 -1.50 -0.88 -0.23", "C3 -2.72 -0.08 -0.17", "C4 1.37 -1.21 0.32", "H 2.34 -0.71 0.27", "H 1.29 -1.66 1.31", "H 1.38 -2.02 -0.41", "C -0.17 1.24 1.38", "H -0.57 0.74 2.27", "H -0.86 2.05 1.12", "H 0.78 1.68 1.65", "C -1.67 -2.11 0.55", "H -2.56 -2.65 0.20", "H -0.81 -2.77 0.42", "H -1.80 -1.91 1.62", "H -3.55 -0.59 -0.67", "H -2.57 0.89 -0.66", "H -3.03 0.12 0.87", "C 1.25 2.03 -1.34", "N 0.33 0.89 -1.49", "C 0.78 0.03 -2.60", "H 0.86 2.75 -0.62", "H 1.36 2.54 -2.30", "H 2.25 1.71 -1.03", "H 0.14 -0.84 -2.70", "H 1.81 -0.30 -2.46", "H 0.74 0.60 -3.53", "H -0.94 1.67 -2.07", "H -1.60 -1.69 -1.75", "H -3.53 1.83 -2.43", "O 0.88 1.52 -5.66", "O -1.61 -2.37 -2.48", "O -1.74 2.22 -2.44", "O -5.64 -0.27 -2.09", "H -5.33 0.65 -2.21", "O 1.14 4.11 -4.56", "O -4.46 2.01 -2.66", "O -0.66 4.67 -2.83", "O 1.12 -1.15 -6.04", "Si 0.47 0.24 -6.61", "O -4.11 -2.06 -3.41", "O -2.15 -1.24 -4.85", "Si 0.34 3.07 -5.54", "Si -2.57 -2.38 -3.77", "Si -1.66 3.50 -3.41", "Si -5.50 -1.20 -3.39", "O -1.16 3.07 -4.92", "Si 0.33 5.39 -3.90"]}, "run_times": ["the ground state of a slab in VASP, in PBEsol and then r²SCAN and then HSE06, with its answer to a field (128 atoms): 853 s on 16 vCPUs (AMD EPYC).", "a core hole of a slab in VASP, in PBEsol and then r²SCAN and then HSE06, 4 runs (128 atoms): 558 to 723 s each on 16 vCPUs (AMD EPYC)."]}